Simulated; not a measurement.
{"capacitor": "A film of polar (Pca2₁) ZrO₂ (001), 8 cation planes thick, at the polar bulk's lattice, between O-ended IrO₂(100) electrodes, polarised upwards, with one O moved from the film's outermost layer into the electrode at the bottom face", "model": "It's a periodic stack at 0 K, which starts as one domain with abrupt, coherent interfaces, though the search may move their outermost anions. One slab of the electrode joins the film's top to the next image's bottom, which shorts the capacitor. The cell's area is 80.0 Å², each plane has 6 of the film's cations, and the electrodes are strained onto it. Unless a change is named, the film starts stoichiometric, with each face ending in half of a plane of O, one for each outermost cation. Polarisation is counted from the cubic fluorite's, with every O kept between its two planes of cations.", "method": "Plane-wave PAW DFT in VASP 6.6.1 at 520 eV, with 2 irreducible k-points, Gaussian smearing of 0.15 eV and no spin. For each face the learned potential PET-MAD proposed structures, from a basin-hopping search of the registry and the outermost atoms' places, at one orientation of the electrode. Where it found several low ones, they were ranked by three DFT steps each, in a film of 6 cation planes whose middle was held as in the bulk. The whole stack's atoms and its third cell vector were then relaxed in r²SCAN+rVV10, with PET-MAD proposing the steps. Every other method is a single point on that structure. In that relaxed stack PET-MAD tried 18 anions to take and 24 places for the atom. After three DFT steps its best starts had 0.00 eV and 0.22 eV over the one that was relaxed in r²SCAN+rVV10, as a neutral cell. The defect repeats every 80 Å² (1.3×10¹⁴ cm⁻²), with its nearest image 5.3 Å away. A defect can trade electrons with the electrodes, and a charged one is then a sheet of charge, which can cost more than a dilute one would. No atom enters or leaves the cell. Where atoms took each other's sites, the defect is given where it ended. The emptied site is carried with the cation planes beside it. The bands' shifts are those of the electrostatic potential at the cations. A barrier is the distance from the Fermi level to the film's band edge, extrapolated to its outermost cations along the straight line of the electrostatic potential at its middle's atoms, whose slope is the field. In a polar (001) fluorite that line is fitted with a tail from each face, which falls to 31% a plane, so its field is the one that the middle would have without the faces' distortions. r²SCAN+rVV10's edges are those of a crystal that repeats the film's middle, on a Γ-centred mesh and without spin–orbit coupling. A layer's offset is null where it lacks a fifth or more of the bulk's anions. The outermost layer has the O on both sides of the outermost cations.", "known_errors": "Against measurements of which electrode takes more oxygen from Hf₀.₅Zr₀.₅O₂, three of four pairs are in the right order, which just misses our mark. TiN rightly comes before RuO₂, Mo and Pt, but W wrongly comes after Pt, by 0.3 eV (9%). Faces of nearly the same energy can have very different barriers, and the search can miss a lower one. Between HfO₂, Hf₀.₅Zr₀.₅O₂ and ZrO₂ on one electrode, beyond the usual shift between those films, 30% of the barriers differed by over 0.25 eV (14% of their mean), and the worst by 2.5 eV, which can reverse the change on switching. So such a difference may come from the face that was found, and not from the film or electrode.", "numerical_checks": "The relaxation took 10 DFT points, and left a largest force of 0.014 eV/Å. A single point with spin ended with moments of up to 0.28 µB, on Ir, and an energy 0.028 eV a cell lower.", "doubts": ["Some of these results are doubtful; see the notes after them."], "the_film's_bulk": {"lattice": "stress-free", "atoms_in_its_cell": 12, "that_cell's_r²SCAN+rVV10_edges_A": [5.269, 5.059, 5.081], "angles_deg": [90.0, 90.0, 90.0], "gaps_eV": {"r²SCAN+rVV10": 4.39, "PBEsol": 3.83, "LDA": 3.79, "RPBE": 3.93, "TASK": 5.1, "HSE06": 5.53}, "the_polar_phase's_r²SCAN+rVV10_polarisation_across_the_film_uC_per_cm2": 54.3, "its_PBEsol_optical_permittivity": 5.43}, "the_electrodes": {"crystal": "rutile IrO₂", "face": "O-ended IrO₂(100)", "r²SCAN+rVV10_bulk_a_b_c_A": [4.493, 4.493, 3.176], "principal_strains_to_fit_the_film_percent": [-2.5, -4.2], "atomic_planes": 15, "atoms_in_its_first_plane": {"O": 6}}, "energy_to_make_it_eV": {"r²SCAN+rVV10": 5.84, "PBEsol": 5.54, "LDA": 5.62, "RPBE": 5.49, "the_methods_agree_in_sign": "yes", "PBEsol_on_a_finer_k-mesh": 5.56, "r²SCAN+rVV10_with_spin": 5.84}, "without_the_defect": {"outcome": "All of its layers became tetragonal. Its middle is no longer one crystal: its layers differ, or its cells side by side do, as in domains. So no barrier or polarisation is given."}, "r²SCAN+rVV10_surroundings": {"the_emptied_site": {"height_above_the_bottom_cation_plane_A": -1.0, "its_nearest_atoms_before_A": "Ir 1.98; Zr 1.99; Zr 2.37; O 2.51; O 2.53; O 2.76; O 2.80; O 2.81", "and_after_A": "Ir 1.47; O 2.07; Zr 2.08; O 2.39; O 2.51; Zr 2.64; O 2.69; O 2.75"}, "the_moved_or_added_atom": {"height_above_the_bottom_cation_plane_A": -3.9, "its_nearest_atoms_A": "O 1.36; Ir 1.84; O 2.41; O 2.44; Ir 2.46; O 2.58; O 2.66; O 2.75", "Bader_charge_e": -0.4, "depth_past_the_electrode's_first_plane_of_metal_A": 1.32}, "electrons_that_the_electrode's_own_atoms_gain_at_the_bottom_and_top_by_Bader": [0.41, 0.03], "cation_planes_from_the_bottom": {"height_A": [0.0, 2.47, 5.05, 7.58, 10.12, 12.66, 15.26, 17.7], "cations'_offset_above_their_layer's_anions_A": [null, 0.0, 0.03, 0.03, 0.03, 0.03, 0.08, null], "that_offset_in_the_bulk_A": [0.29, 0.29, 0.29, 0.29, 0.29, 0.29, 0.29, 0.29], "states_at_the_Fermi_level_per_eV_and_cation": [0.033, 0.0021, 0.00017, 1.5e-05, 1.3e-05, 0.00013, 0.0019, 0.035], "cations'_mean_Bader_charge_e": [2.62, 2.68, 2.68, 2.68, 2.68, 2.68, 2.67, 2.65], "that_offset_without_the_defect_A": [null, 0.0, 0.02, 0.02, 0.02, 0.02, 0.06, null], "the_defect's_shift_of_the_bands_against_the_Fermi_level_eV": [-0.09, -0.13, -0.14, -0.13, -0.11, -0.08, -0.06, -0.04]}}, "r²SCAN+rVV10_structure": {"formula": "O156Zr48Ir30", "cell_A": [[5.269, 0.0, 0.0], [0.0, 15.177, 0.0], [2.264, -0.732, 32.428]], "only_these_atoms_are_printed": "those within 4.5 Å of the defect", "the_emptied_site_x_y_z_A": [4.9, 11.6, -1.0], "atoms_x_y_z_A": "Ir 0.71 7.96 -7.36; Ir 4.16 10.46 -7.33; O 2.49 11.23 -6.55; O 4.32 8.64 -6.51; O 3.49 6.10 -5.92; O 5.14 11.23 -5.82; O 1.68 8.71 -5.80; Ir 5.16 5.42 -5.03; Ir 3.31 7.85 -5.01; Ir 5.16 13.07 -4.99; Ir 1.53 10.57 -4.96; O 4.96 7.18 -4.14; O 1.55 12.38 -4.13; O 3.19 10.51 -4.11; O 3.72 9.27 -3.90; O 2.27 7.16 -3.54; O 0.70 9.89 -3.31; O 4.37 12.48 -3.29; Ir 2.55 5.44 -2.64; Ir 0.72 8.00 -2.63; Ir 2.66 13.17 -2.61; Ir 4.61 10.81 -2.20; O 0.89 6.17 -1.78; O 1.00 13.86 -1.77; O 4.53 8.91 -1.40; O 2.88 11.52 -1.40; O 3.73 14.02 -1.13; O 1.75 8.76 -1.11; O 3.58 6.17 -1.05; Zr 5.18 0.14 -0.10; Zr 0.58 10.05 0.00; Zr 3.18 7.87 0.05; Zr 2.92 12.85 0.23; O 1.55 14.14 1.10; O 1.42 11.57 1.16; O 4.63 8.97 1.19; O 4.10 11.50 1.25; O 2.03 9.06 1.35; O 4.22 14.07 1.39; Zr 0.24 12.80 2.42; Zr 2.92 10.43 2.63"}, "notes_on_the_results": {"doubts": ["In the capacitor that it's compared with, the film didn't keep its starting state throughout."]}, "run_times": ["r²SCAN+rVV10 relaxation of the film's bulk crystal in VASP (12 atoms): 608 s on 32 vCPUs (AMD EPYC).", "r²SCAN+rVV10, PBEsol, LDA, RPBE, TASK band edges of the film's bulk crystal in VASP (12 atoms): 92 s on 32 vCPUs (AMD EPYC).", "HSE06 band edges of the film's bulk crystal in VASP (12 atoms): 2,387 s on 32 vCPUs (AMD EPYC).", "r²SCAN+rVV10 Berry phases and PBEsol optical permittivity of the film's bulk crystal in VASP (12 atoms): 736 s on 32 vCPUs (AMD EPYC).", "r²SCAN+rVV10 relaxation of an electrode's bulk crystal in VASP (6 atoms): 997 s on 16 vCPUs (AMD EPYC).", "search for an interface's structure with the learned potential PET-MAD, 2 runs (162 atoms): 1,075 to 1,426 s each on 32 vCPUs (AMD EPYC).", "first relaxation of a capacitor with the learned potential PET-MAD, 8 runs (198 to 234 atoms): 18 to 30 s each on 8 vCPUs (AMD EPYC, Intel Xeon).", "r²SCAN+rVV10 relaxation of a capacitor in VASP, with steps from PET-MAD, 13 runs (198 to 234 atoms): 1,821 to 8,331 s each on 32 vCPUs (AMD EPYC, Intel Xeon).", "search for a defect's site with the learned potential PET-MAD (234 atoms): 511 s on 32 vCPUs (AMD EPYC).", "r²SCAN+rVV10 single point of a capacitor in VASP, with Bader charges by critic2, 2 runs (234 atoms): 1,754 to 2,307 s each on 32 vCPUs (AMD EPYC, Intel Xeon).", "PBEsol, LDA, RPBE single points of a capacitor in VASP, 2 runs (234 atoms): 1,569 to 2,292 s each on 32 vCPUs (AMD EPYC).", "PBEsol single point of a capacitor in VASP, 2 runs (234 atoms): 1,973 to 2,229 s each on 32 vCPUs (AMD EPYC).", "r²SCAN+rVV10 single point of a capacitor with spin in VASP, 2 runs (234 atoms): 3,646 to 3,693 s each on 32 vCPUs (AMD EPYC, Intel Xeon).", "TASK single point of a capacitor in VASP (234 atoms): 1,451 s on 32 vCPUs (AMD EPYC).", "r²SCAN+rVV10 band edges and Berry phase of a crystal that repeats the film's middle in VASP (12 atoms): 60 s on 32 vCPUs (AMD EPYC)."]}